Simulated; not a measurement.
{"series": "Core levels after adsorption of OHx on bare Pt(111)", "what_changes": "the number of H", "about": "These values are gathered from the members' own records, and the series may have further members that aren't given here. A pair of members is compared in the methods that have both. The methods disagree on it if two put it in opposite orders, each by more than any stated margin, and it's otherwise too close to tell if one is within that margin. Signs are counted likewise. A percentage is null where the mean size is within the margin. Agreement between methods doesn't show that they're right.", "quantities": [{"quantity": "O 1s binding energy from the Fermi level, in eV", "methods_and_checks": ["Plane-wave PAW DFT in VASP 6.6.1, as the difference of total energies with and without a core hole, corrected on a surface for the hole's periodic images. Each functional takes the same structure, which r²SCAN+rVV10 in our DFT code relaxed, mostly from a learned potential's proposal. Each element's binding energies are tied to one measured line, so the functionals' agreement on their size shows little, and it's their changes between members that test them. The runs have a frozen core, and on our test molecules r²SCAN's 2p shifts of Al, Si, P and S were on average 6 to 7% larger than all-electron PySCF's, by up to 0.6 eV, and some metals' were off by as large a share or more. A small shift whose initial- and final-state parts nearly cancel can be off by a larger one. A member with unlike atoms of an element gives the sort that its note names. Unless the quantity names an element, that atom can be of another element from one member to the next, as the one that binds comes first. Outside metals each face has its own zero, its vacuum level, so a change of binding energy between faces includes that of their potentials, and spectra wouldn't show it as it stands. Members can differ in their site and coverage, and their own records have the known errors."], "members": [{"member": "O", "note": "1s of O, bonded to 3 Pt of the surface", "r²SCAN": 529.9, "RPBE": 530.06, "PBEsol": 530.28}, {"member": "OH", "note": "1s of O in OH, bonded to H, and to 2 Pt of the surface", "r²SCAN": 530.41, "RPBE": 530.49, "PBEsol": 530.59}], "agreement": {"margin": 0.1, "all methods": {"on_each_member's_sign": {"agree": 2, "disagree": 0}, "on_each_pair's_order": {"agree": 1, "disagree": 0}}, "RPBE against r²SCAN": {"on_each_member's_sign": {"agree": 2, "disagree": 0}, "on_each_pair's_order": {"agree": 1, "disagree": 0}, "mean_difference": 0.12, "mean_absolute_difference_as_percent_of_the_mean_size": 0.0, "mean_absolute_difference_in_changes_between_members_as_percent_of_their_mean_size": 15.7}, "PBEsol against r²SCAN": {"on_each_member's_sign": {"agree": 2, "disagree": 0}, "on_each_pair's_order": {"agree": 1, "disagree": 0}, "mean_difference": 0.28, "mean_absolute_difference_as_percent_of_the_mean_size": 0.1, "mean_absolute_difference_in_changes_between_members_as_percent_of_their_mean_size": 39.2}}}, {"quantity": "shift from the substrate's own line, of a surface atom that the species has changed, in eV", "methods_and_checks": ["Plane-wave PAW DFT in VASP 6.6.1, as the difference of total energies with and without a core hole, corrected on a surface for the hole's periodic images. Each functional takes the same structure, which r²SCAN+rVV10 in our DFT code relaxed, mostly from a learned potential's proposal. Each element's binding energies are tied to one measured line, so the functionals' agreement on their size shows little, and it's their changes between members that test them. The runs have a frozen core, and on our test molecules r²SCAN's 2p shifts of Al, Si, P and S were on average 6 to 7% larger than all-electron PySCF's, by up to 0.6 eV, and some metals' were off by as large a share or more. A small shift whose initial- and final-state parts nearly cancel can be off by a larger one. A member with unlike atoms of an element gives the sort that its note names. Unless the quantity names an element, that atom can be of another element from one member to the next, as the one that binds comes first. Outside metals each face has its own zero, its vacuum level, so a change of binding energy between faces includes that of their potentials, and spectra wouldn't show it as it stands. Members can differ in their site and coverage, and their own records have the known errors."], "members": [{"member": "O", "note": "4f7/2 of surface Pt bonded to 9 Pt, and to O of the species", "r²SCAN": 0.2, "RPBE": 0.15, "PBEsol": 0.14}, {"member": "OH", "note": "4f7/2 of surface Pt bonded to 9 Pt, and to O of the species", "r²SCAN": 0.07, "RPBE": 0.03, "PBEsol": 0.03}], "agreement": {"margin": 0.1, "all methods": {"on_each_member's_sign": {"agree": 1, "disagree": 0, "too_close_to_tell": 1}, "on_each_pair's_order": {"agree": 1, "disagree": 0}}, "RPBE against r²SCAN": {"on_each_member's_sign": {"agree": 1, "disagree": 0, "too_close_to_tell": 1}, "on_each_pair's_order": {"agree": 1, "disagree": 0}, "mean_difference": -0.045, "mean_absolute_difference_as_percent_of_the_mean_size": 33.3, "mean_absolute_difference_in_changes_between_members_as_percent_of_their_mean_size": 7.7}, "PBEsol against r²SCAN": {"on_each_member's_sign": {"agree": 1, "disagree": 0, "too_close_to_tell": 1}, "on_each_pair's_order": {"agree": 1, "disagree": 0}, "mean_difference": -0.05, "mean_absolute_difference_as_percent_of_the_mean_size": 37.0, "mean_absolute_difference_in_changes_between_members_as_percent_of_their_mean_size": 15.4}}}]}